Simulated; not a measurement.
{"formula": "Na4BeAlSi4O12Cl", "space_group": "I-4", "property": "Pockels effect", "method": {"name": "r²SCAN perturbation theory for χ⁽²⁾, the Raman tensors, the Born charges and the vibrations at Γ, in a clamped cell at 0 K and at low optical frequency", "program": "The DFT code, with our own scripts for combining those by Veithen, Gonze and Ghosez's formula", "known_error": "In our tests on ten bulk crystals with gaps over 1.5 eV in r²SCAN, a main entry was typically 16% from the measured one and 0.6 to 1.3 times it, but three or four times off against films of AlN and GaN, and other entries were rougher."}, "notes": ["r is in Voigt's notation, with x, y and z along a, b and c. Symmetry gives the entries that aren't listed, and all change sign in the inverted crystal.", "Each largest value is over all polarisations of the light and directions of the field. The field's sense, which isn't given, is the one that makes r positive, and its parts' signs follow that.", "A field E changes the refractive index n by −n³rE/2.", "The remaining notes are on the crystal's structure and ground state.", "The gap in r²SCAN is typically 20 to 30% too narrow, by our tests."], "caution": "The crystal's structure or ground state is in some doubt; see the notes after the results.", "values": {"largest_r_pm_per_V": 0.34, "largest_n3r_pm_per_V": 1.15, "largest_n3r_over_the_permittivity_along_the_field_pm_per_V": 0.24, "of_the_largest_r": {"light_polarised": "at θ = 61° from z and φ = 34° from x", "field": "at θ = 43° from z and φ = 52° from x", "electrons_part_pm_per_V": 0.34, "ions_part_pm_per_V": 0.0, "clamped_permittivity_along_the_field": 4.74, "vibrations_that_give_most": [{"frequency_cm-1": 212, "part_pm_per_V": 0.07, "kinetic_energy": "69% on Na and 22% on O"}, {"frequency_cm-1": 974, "part_pm_per_V": -0.06, "kinetic_energy": "73% on O and 25% on Si"}, {"frequency_cm-1": 463, "part_pm_per_V": 0.06, "kinetic_energy": "60% on O and 38% on Si"}]}, "r_pm_per_V": {"r63": -0.3, "r41": -0.28, "r13": -0.12, "r51": -0.02}, "electrons_parts_pm_per_V": {"r63": -0.3, "r41": -0.3, "r13": -0.04, "r51": -0.04}, "ions_parts_pm_per_V": {"r63": 0.0, "r41": 0.02, "r13": -0.08, "r51": 0.02}, "refractive_indices_for_light_polarised": {"across c": 1.498, "along c": 1.501}}, "measured": ["Measured: refractive index 1.496 (tugtupite, at 589 nm, in the basal plane).", "Measured: refractive index 1.502 (tugtupite, at 589 nm, along c)."], "structure": {"cell": {"a": 8.623, "c": 8.869}, "sites": [["Na", "8g", 0.1543, 0.3015, 0.0677], ["Be", "2a", 0, 0, 0], ["Al", "2b", 0, 0, 0.5], ["Si", "8g", 0.0141, 0.2464, 0.7541], ["O", "8g", 0.0385, 0.8474, 0.8992], ["O", "8g", 0.0783, 0.1476, 0.6125], ["O", "8g", 0.1329, 0.6508, 0.6909], ["Cl", "2c", 0, 0.5, 0.25]], "relaxed_in": "r²SCAN", "starting_structure": "a measured one from the Crystallography Open Database"}, "ground_state": {"method": "r²SCAN", "program": "dft", "energy_above_hull_meV_per_atom": 0, "magnetic_order": "none"}, "notes_on_the_results": {"notes": ["The electrons' response keeps r²SCAN's own gap, which is about 5.3 eV on its k-mesh, though a mesh can miss the band edges. The cell is clamped, as above its acoustic resonances, so the part that a piezoelectric strain adds is left out.", "The product n³r is largest for about the same light and field as r.", "The ratio of n³r to the clamped permittivity along the field is largest for about the same light and field as r.", "The remaining notes are on the crystal's structure and ground state.", "Learned potentials relaxed some other structures of this formula and put them higher, and DFT didn't calculate them, so one may still be lower."]}, "run_times": {"this_property": ["r²SCAN DFPT Raman tensors and χ⁽²⁾ with their ground state (23 atoms, 2×2×2 k-mesh, 3×3×3 k-mesh for the density and further k-points of its own for the field's response): 29 s on 16 vCPUs (AMD EPYC).", "r²SCAN DFPT Γ-point phonons, permittivity and Born charges with their ground state (23 atoms, 3×3×3 k-mesh, further k-points of its own for the field's response): 35 s on 16 vCPUs (AMD EPYC).", "Together these used 17 vCPU-minutes."]}}